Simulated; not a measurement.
{"formula": "Y4CuSn8", "space_group": "Pmm2", "property": "relaxed structure and formation energy", "method": {"name": "r²SCAN", "program": "dft", "known_error": "On alloys and other crystals with few anions or none in our tests, it missed measured formation enthalpies by 0.05 eV per atom and volumes by 1.5% on average. Its competing phases and elements may have used any of our builds. Put on one zero, their energies agreed within 0.13 meV per atom in nine of ten, but about one magnetic run in fifty ended in another state."}, "notes": ["A learned potential took the relaxation's first steps, and DFT finished it. No distortion of lower symmetry was looked for, except any that an order of spins or orbitals brings, so the crystal may be unstable against one.", "The values with spin–orbit coupling rest on a further run, with no atom moved. All the others leave it out.", "The hull is built from a list of measured and predicted phases of these elements, in the same method. Most of those were relaxed by a learned potential and then loosely by DFT, which in a few left the potential's cell as it was.", "In our tests the cohesive energies of 22 transition metals missed by 0.4 eV per atom on average, and a compound carries its elements' errors in proportion.", "The states at the Fermi level are averaged over about 0.1 eV.", "A label such as Y1 counts that element's sites, in the structure's order.", "The formation energy is relative to hcp Y (ferromagnetic in r²SCAN, unlike the real metal; the moments lower that metal by about 40 meV per Y atom), fcc Cu and grey Sn.", "Our list of phases has no other structure of this formula, so none was compared.", "r²SCAN puts grey tin, the reference for Sn, about 0.1 eV per atom too far below white tin, the metal (against the real difference in Mehl et al., arXiv:2010.07168). So a metal's formation energy can be about 0.1 eV too high for each Sn atom, as our fit to measured intermetallics also finds, with a wide scatter. That changes its energy above the hull only where elemental Sn is a competing phase."], "structure": {"cell": {"a": 4.326, "b": 4.385, "c": 17.347}, "sites": [["Y", "1a", 0, 0, 0], ["Y", "1b", 0, 0.5, 0.4866], ["Y", "1c", 0.5, 0, 0.1993], ["Y", "1d", 0.5, 0.5, 0.7007], ["Cu", "1a", 0, 0, 0.773], ["Sn", "1a", 0, 0, 0.3454], ["Sn", "1a", 0, 0, 0.6306], ["Sn", "1b", 0, 0.5, 0.1608], ["Sn", "1b", 0, 0.5, 0.8569], ["Sn", "1c", 0.5, 0, 0.5201], ["Sn", "1c", 0.5, 0, 0.859], ["Sn", "1d", 0.5, 0.5, 0.0466], ["Sn", "1d", 0.5, 0.5, 0.3394]], "relaxed_in": "r²SCAN", "before_relaxation": {"source": "a guess, made by putting other elements into another crystal's structure, and relaxing or resizing it with learned potentials", "space_group": "Pmm2", "cell": {"a": 4.346, "b": 4.412, "c": 17.115}, "sites": [["Y", "1a", 0, 0, 0], ["Y", "1b", 0, 0.5, 0.4871], ["Y", "1c", 0.5, 0, 0.1972], ["Y", "1d", 0.5, 0.5, 0.7005], ["Cu", "1a", 0, 0, 0.7755], ["Sn", "1a", 0, 0, 0.3434], ["Sn", "1a", 0, 0, 0.631], ["Sn", "1b", 0, 0.5, 0.1609], ["Sn", "1b", 0, 0.5, 0.858], ["Sn", "1c", 0.5, 0, 0.5172], ["Sn", "1c", 0.5, 0, 0.859], ["Sn", "1d", 0.5, 0.5, 0.0429], ["Sn", "1d", 0.5, 0.5, 0.3398]]}}, "values": {"formation_energy_eV_per_atom": -0.576, "energy_above_hull_meV_per_atom": 24, "cohesive_energy_eV_per_atom": 4.15, "band_gap_eV": 0.0, "states_at_fermi_level_per_eV_per_atom": 0.36, "unenhanced_sommerfeld_coefficient_mJ_per_K2_per_mol_of_atoms": 0.85, "density_g_per_cm3": 6.91, "volume_Å3_per_atom": 25.32, "magnetic_order": "none", "formation_energy_with_spin_orbit_eV_per_atom": -0.577, "band_gap_with_spin_orbit_eV": 0.0, "states_at_fermi_level_with_spin_orbit_per_eV_per_atom": 0.37, "dimensions_of_bonding": 3, "is_polar": true, "nearest_neighbours_Å": {"Cu–Sn": 2.47, "Sn–Sn": 2.89, "Y–Sn": 3.13}, "neighbours": {"Y1": "10 Sn at 3.18 to 3.55 Å", "Y2 and Y3": "10 Sn at 3.13 to 3.44 Å", "Y4": "10 Sn at 3.31 to 3.82 Å and 4 Cu at 3.33 Å", "Cu": "5 Sn (1 at 2.47 and 4 at 2.63 Å) and 4 Y at 3.33 Å", "Sn1 and Sn8": "4 Sn at 3.08 Å and 4 Y at 3.27 to 3.35 Å", "Sn2": "1 Cu at 2.47 Å, 2 Sn at 2.89 Å and 6 Y (4 at 3.31 and 2 at 3.32 Å)", "Sn3 and Sn5": "2 Sn at 2.89 to 2.93 Å and 6 Y (4 at 3.13 to 3.15 and 2 at 3.55 to 3.82 Å) [more Sn from 3.72 Å]", "Sn4 and Sn6": "2 Cu at 2.63 Å (111 to 113° apart), 4 Sn at 3.08 Å and 4 Y at 3.27 to 3.51 Å", "Sn7": "2 Sn at 2.93 Å and 6 Y (4 at 3.18 and 2 at 3.44 Å)"}, "lowest_mixture_of_other_formulas": [{"formula": "Y2Sn5", "space_group": "Pmmn", "share_of_atoms": 0.538, "formation_energy_eV_per_atom": -0.549, "structure_is_by_analogy": true}, {"formula": "YSn2", "space_group": "Cmcm", "share_of_atoms": 0.231, "formation_energy_eV_per_atom": -0.639, "structure_is_from": "the Materials Project"}, {"formula": "YCuSn", "space_group": "F-43m", "share_of_atoms": 0.231, "formation_energy_eV_per_atom": -0.681, "structure_is_from": "our own calculations"}], "energy_above_that_mixture_meV_per_atom": 24}, "notes_on_the_results": {"notes": ["The relaxed crystal is itself among the listed phases, one built by analogy with a form of Sm₄CuSn₈.", "No lower state came from starting with parallel spins."]}, "run_times": {"relaxation_and_ground_state": ["The learned potential PET-MAD, first guess at the structure, which DFT may not use (13 atoms): 10 s on 4 vCPUs (AMD EPYC).", "r²SCAN single point, 4 runs (13 atoms): from 21 s (98 k-points, light settings) to 46 s (98 k-points, spin-polarised, light settings) on 4 vCPUs (AMD EPYC), summing to 2.4 min.", "r²SCAN single point (13 atoms, 256 k-points): 23 s on 16 vCPUs (AMD EPYC).", "r²SCAN relaxation (13 atoms, 140 k-points, 6 steps): 23 s on 16 vCPUs (AMD EPYC).", "r²SCAN single point with band energies (13 atoms, 160 k-points, bands at 160 k-points): 29 s on 16 vCPUs (AMD EPYC).", "r²SCAN single point with density of states (13 atoms, 96 k-points, 768-point k-mesh for the density of states): 17 s on 16 vCPUs (AMD EPYC).", "r²SCAN+SOC single point with density of states (13 atoms, 96 k-points, 768-point k-mesh for the density of states): 61 s on 16 vCPUs (AMD EPYC).", "Together these used 51 vCPU-minutes."]}}